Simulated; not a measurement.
{"formula": "Sr2N", "space_group": "R-3m", "property": "shifts of the vibrations at Γ with pressure", "method": {"name": "harmonic modes at Γ, from force constants by displacements in r²SCAN+rVV10, in cells with 2% less and more volume, with the shape and atoms relaxed", "program": "The DFT code, with our own scripts for the modes and their slopes", "known_error": "In our only test on a metal, Sb, the slope was nearly twice the measured one, while in 14 insulators without moments, half of 62 measured slopes, all under 10 cm⁻¹ per GPa, were met within 0.4."}, "notes": ["A Grüneisen parameter is −d ln ν/d ln V, and a slope is that times the frequency over the bulk modulus, both at zero pressure and 0 K.", "In our tests, two codes' Grüneisen parameters differed by up to 0.15 for lines above 170 cm⁻¹, and mostly by up to 0.4 for those from 90 to 150, and none under 90 was compared. For a line near 90 cm⁻¹ that pressure softens fast, they were −5.9 and −4.4.", "In our tests on 20 non-magnetic metals in r²SCAN, 1.5 times the k-points along each axis changed the highest line's Grüneisen parameter by 3% or less in 18, and by 10 and 14% in the other two.", "The k-points can move a metal's low modes far: in our tests a denser mesh raised one by half in one metal, and made a large imaginary one real in another."], "caution": "Some of these results are doubtful; see the notes after them.", "values": {"highest_mode_slope_cm-1_per_GPa": 11.3, "highest_mode_gruneisen_parameter": 0.8, "least_gruneisen_parameter_of_modes_from_50_cm-1": 0.62, "modes": [{"frequency_cm-1": 103, "symmetry": "Eg", "allowed_in": "Raman", "gruneisen_parameter": 0.7, "slope_cm-1_per_GPa": 2.5, "kinetic_energy_and_motion": "Sr 100%"}, {"frequency_cm-1": 192, "symmetry": "A1g", "allowed_in": "Raman", "gruneisen_parameter": 0.62, "slope_cm-1_per_GPa": 4.5, "kinetic_energy_and_motion": "Sr 100%"}, {"frequency_cm-1": 265, "symmetry": "Eu", "allowed_in": "infrared", "gruneisen_parameter": 1.03, "slope_cm-1_per_GPa": 10.3, "kinetic_energy_and_motion": "N 93%; stretches Sr–N"}, {"frequency_cm-1": 374, "symmetry": "A2u", "allowed_in": "infrared", "gruneisen_parameter": 0.8, "slope_cm-1_per_GPa": 11.3, "kinetic_energy_and_motion": "N 93%; stretches Sr–N"}], "bulk_modulus_GPa": 27, "percent_change_of_axes_for_1_percent_of_volume": {"a": 0.24, "c": 0.51}}, "measured": ["Measured: bulk modulus 33 GPa (synchrotron powder XRD in a diamond-anvil cell at room temperature)."], "structure": {"cell": {"a": 3.818, "c": 20.894}, "sites": [["Sr", "6c", 0, 0, 0.2681], ["N", "3a", 0, 0, 0]], "relaxed_in": "r²SCAN+rVV10", "starting_structure": "a calculated one from the Materials Project"}, "ground_state": {"method": "r²SCAN+rVV10", "program": "dft", "energy_above_hull_meV_per_atom": 0, "magnetic_order": "none"}, "notes_on_the_results": {"notes": ["If it's really a metal, free electrons largely hide the infrared lines.", "In its harmonic spectrum, by frozen waves, a mode at Γ or on the zone's boundary is too soft, beside the calculation's noise, to be sure of its frequency or that it's real."]}, "run_times": {"this_property": ["r²SCAN+rVV10 relaxation in a fixed cell, 5 runs (3 atoms, 2,916 k-points): from 6 s (1 step) to 12 s (3 steps) on 16 vCPUs (AMD EPYC), summing to 45 s.", "r²SCAN+rVV10 finite-difference Γ-point phonons with their ground state, 3 runs (3 atoms, 2,916 k-points): 60 to 81 s each on 16 vCPUs (AMD EPYC), summing to 3.6 min.", "Together these used 70 vCPU-minutes."]}}